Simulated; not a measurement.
{"formula": "K2PbPuBr8", "space_group": "P2/m", "property": "band gap", "method": {"name": "HSE06, without phonons or spin–orbit coupling", "program": "dft", "known_error": "We have no test on such magnets, and in our tests on four magnetic dioxides of actinides HSE06 missed the measured gap by 0.3 eV on average."}, "notes": ["Whether the gap is direct is judged in the zone of the magnetic cell, which is twice as large as the crystal's primitive cell and folds its bands.", "Spin–orbit coupling, which is left out, may change this gap.", "The remaining notes are on the crystal's structure and ground state.", "A partly filled 5f shell has several states in r²SCAN, and a calculation can end in one that is up to 0.1 eV per atom above the lowest, with another gap and another ranking of the magnetic orders.", "r²SCAN puts the filled 5f levels of plutonium too high and the empty ones too low, so the real gap may be much wider than r²SCAN's, as it was by 1.5 to 2 eV in our tests of three dioxides.", "r²SCAN+rVV10 can choose the wrong magnetic order, or give one to a crystal that really has none."], "caution": "The crystal's structure or ground state is in some doubt; see the notes after the results.", "structure": {"cell": {"a": 7.384, "b": 8.95, "c": 6.769, "beta": 94.23}, "sites": [["K", "2i", 0, 0.2493, 0], ["Pb", "1g", 0.5, 0, 0.5], ["Pu", "1h", 0.5, 0.5, 0.5], ["Br", "2m", 0.2773, 0, 0.1286], ["Br", "2n", 0.2936, 0.5, 0.1481], ["Br", "4o", 0.273, 0.2753, 0.6242]], "relaxed_in": "r²SCAN+rVV10", "starting_structure": "a calculated one from the Alexandria database"}, "values": {"band_gap_eV": 1.08, "gap_type": "direct", "least_direct_gap_eV": 1.08, "band_gap_with_spin_orbit_eV": null}, "ground_state": {"method": "r²SCAN+rVV10", "program": "dft", "energy_above_hull_meV_per_atom": 84, "band_gap_eV": 0.35, "band_gap_with_spin_orbit_eV": 0.36, "magnetic_order": "antiferromagnetic", "kind_of_order_is_decided_in_this_method": false}, "notes_on_the_results": {"notes": ["HSE06 with spin–orbit coupling isn't set up here for magnets. The change that the coupling makes in r²SCAN+rVV10 would leave a gap of 1.09 eV, but what it does to this partly filled shell there needn't hold in HSE06.", "The remaining notes are on the crystal's structure and ground state.", "The ground state's moments on plutonium are the spins alone, without the orbital moments that spin–orbit coupling brings. The real moments on plutonium, and their order, may be quite different, or they may vanish.", "The magnetic order is undecided, since the lowest states are too close to rank with confidence.", "A run with spin–orbit coupling can settle in several states, so it was started both afresh and from the saved density of a run without the coupling. The start from the density gives the values with the coupling, since it ended 18 meV per Pu atom below the fresh start, which had a gap of 0.49 eV. These starts can't rule out a still lower state. Each run that read the density was on the DFT code, and its time includes a repeat of the run that saved it."]}, "run_times": {"this_property": ["HSE06 single point with band energies, 2 runs (24 atoms, 12 k-points, bands at 3 k-points, spin-polarised): 16 to 19 min each on 32 vCPUs (Intel Xeon).", "PBEsol+U single point, 2 runs (24 atoms, 4 k-points, spin-polarised): 33 to 64 s each on 4 vCPUs (Intel Xeon).", "PBEsol+U single point (24 atoms, 4 k-points, spin-polarised): 46 s on 16 vCPUs (Intel Xeon).", "PBEsol+U search for the lowest filling of the orbitals (24 atoms, 4 k-points, spin-polarised, light settings): 12 min on 4 vCPUs (Intel Xeon).", "Together these used 20 vCPU-hours."]}}